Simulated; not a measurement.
{"formula": "BaSnS2", "space_group": "P2_1/c", "property": "band gap", "method": {"name": "HSE06, without phonons or spin–orbit coupling, but for the values that name the coupling", "program": "dft", "known_error": "In our tests on 150 semiconductors to which it gave 1 to 4 eV, HSE06 missed the measured gap by 0.3 eV on average, and was up to about 1 eV too narrow in ionic ones."}, "notes": ["HSE06's band edges were sought on its k-mesh, at points where the ground state's bands lie at or near their edges, and where its own levels pointed to a narrower gap. So a place that symmetry doesn't fix is usually taken from those bands, and is only rough.", "The change that spin–orbit coupling makes to the gap is from HSE06 made self-consistent with it.", "Coordinates of k are in the reciprocal axes of the conventional cell."], "values": {"band_gap_eV": 2.38, "gap_type": "indirect", "valence_top_at": "near k = (0.46, 0, −0.36)", "conduction_bottom_at": "zone-boundary point k = (0.5, 0, 0)", "least_direct_gap_eV": 2.55, "least_direct_gap_at": "zone-boundary point k = (0.5, 0, 0)", "band_gap_with_spin_orbit_eV": 2.36, "least_direct_gap_with_spin_orbit_eV": 2.53}, "measured": ["The measured band gap is 2.4 eV, a direct gap, at an unstated temperature, by diffuse reflectance and photoluminescence, taken here to be of the form with space group P2_1/c (Gunatilleke et al., Physica Status Solidi – Rapid Research Letters, 2022).", "A measured gap includes the effects of vibrations and of spin–orbit coupling, which usually narrow it, and an optical one is lower again by the exciton's binding. Where the gap is indirect, a value that isn't said to be direct or indirect may be the lowest direct gap.", "Measured: band gap 2.4 eV (monoclinic)."], "structure": {"cell": {"a": 6.102, "b": 12.155, "c": 6.262, "beta": 97.26}, "sites": [["Ba", "4e", 0.063, 0.1188, 0.2594], ["Sn", "4e", 0.4527, 0.6317, 0.6979], ["S", "4e", 0.1311, 0.125, 0.7669], ["S", "4e", 0.4221, 0.6605, 0.1061]], "relaxed_in": "r²SCAN+rVV10", "starting_structure": "a measured one from the Crystallography Open Database"}, "ground_state": {"method": "r²SCAN+rVV10", "program": "dft", "energy_above_hull_meV_per_atom": 0, "band_gap_eV": 2.02, "band_gap_with_spin_orbit_eV": 2.0, "magnetic_order": "none"}, "run_times": {"this_property": ["HSE06 single point with band energies, 2 runs (16 atoms): 19 s (8 k-points, bands at 1 k-point) and 26 s (20 k-points, bands at 4 k-points) on 16 vCPUs (AMD EPYC).", "HSE06+SOC single point with band energies (16 atoms, 8 k-points, bands at 1 k-point): 81 s on 32 vCPUs (AMD EPYC).", "Together these used 55 vCPU-minutes."]}}